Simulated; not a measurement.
{"formula": "Sc5Te3", "space_group": "P6_3/mcm", "property": "phonon spectrum", "method": {"name": "harmonic phonons by finite displacements in r²SCAN", "program": "The DFT code for the forces and phonopy 4.13 for the interpolation, with our own scripts for the force constants and sums", "known_error": "In our tests on crystals that r²SCAN makes magnetic metals, the highest optical frequency at Γ, without any longitudinal shift, was typically 4% from the measured one and at worst 19% (12 crystals), but it gave a stable ferromagnet (hcp Co) a large imaginary mode in two programs."}, "notes": ["The force constants are from frozen waves at 4 distinct wavevectors, on a superlattice that is at least 11 Å across.", "The k-mesh stands for a supercell 46 Å across, and not the 48 or more that we aim at in a metal, to keep within our limits on one calculation's memory and time.", "Its magnetic state has less symmetry than its space group, as has any distortion that comes with it, which can split modes, and where it makes two kinds of one named point, the softer is listed.", "The electrons are smeared by 0.15 eV, which weakens any anomaly that comes from the Fermi surface.", "The sums over the modes are given whether or not the crystal survives to each temperature, and leave out anharmonicity, thermal expansion, the electrons' part and the spins' part.", "The k-points can move a metal's low modes far: in our tests a denser mesh raised one by half in one metal, and made a large imaginary one real in another.", "The spectrum is that of this magnetic state, and weak moments that the real metal lacks could hide an instability.", "An instability that the Fermi surface causes between the calculated wavevectors could be missed, as could a weak one to a uniform strain.", "The Debye temperature is that of a Debye spectrum with the same mean frequency, and can lie far from the usual one, which rests on the sound waves.", "The dispersion's lines are in the reciprocal axes of the conventional cell, and run from Γ up to the wave that doubles the primitive cell. A point with * is interpolated, which is least sure for the lowest branches, and can make a real mode imaginary.", "The values leave out spin–orbit coupling."], "caution": "The crystal's structure or ground state is in some doubt; see the notes after the results.", "values": {"has_imaginary_modes": false, "highest_frequency_cm-1": 287, "optical_frequencies_at_gamma_cm-1": [68, 68, 79, 92, 99, 99, 103, 103, 107, 112, 112, 118, 118, 119, 119, 136, 142, 142, 150, 154, 156, 156, 161, 161, 162, 162, 169, 169, 174, 190, 190, 195, 195, 205, 205, 210, 210, 237, 238, 238, 248, 249, 249, 286, 287], "frequencies_at_zone_boundary_cm-1": {"M": [37, 41, 51, 63, 65, 80, 88, 92, 96, 99, 99, 101, 102, 114, 121, 122, 131, 132, 141, 144, 148, 150, 154, 156, 156, 157, 161, 162, 162, 164, 164, 166, 194, 196, 197, 200, 202, 202, 202, 206, 238, 240, 240, 246, 248, 256, 286, 287], "A": [66, 66, 66, 66, 80, 82, 99, 102, 104, 104, 104, 104, 114, 114, 115, 115, 115, 115, 144, 144, 144, 144, 147, 147, 147, 147, 148, 148, 173, 173, 196, 196, 198, 198, 203, 203, 203, 203, 217, 222, 222, 229, 242, 242, 244, 244, 246, 248], "L": [72, 72, 80, 80, 87, 87, 96, 96, 98, 98, 101, 101, 112, 112, 120, 120, 127, 127, 137, 138, 139, 140, 145, 145, 152, 153, 158, 159, 161, 162, 194, 194, 195, 195, 199, 200, 202, 202, 218, 220, 224, 226, 244, 245, 245, 246, 250, 252]}, "dispersion_cm-1": {"(ζ, 0, 0)": {"ζ = 0": [0, 0, 0, 68, 68, 79, 92, 99, 99, 103, 103, 107, 112, 112, 118, 118, 119, 119, 136, 142, 142, 150, 154, 156, 156, 161, 161, 162, 162, 169, 169, 174, 190, 190, 195, 195, 205, 205, 210, 210, 237, 238, 238, 248, 249, 249, 286, 287], "ζ = 1/4*": [22, 26, 52, 62, 67, 69, 89, 98, 99, 99, 102, 104, 110, 110, 119, 123, 125, 126, 138, 145, 147, 148, 154, 156, 156, 160, 160, 162, 163, 167, 168, 168, 192, 192, 195, 196, 205, 206, 206, 207, 238, 239, 239, 247, 248, 253, 286, 287], "ζ = 1/2": [37, 41, 51, 63, 65, 80, 88, 92, 96, 99, 99, 101, 102, 114, 121, 122, 131, 132, 141, 144, 148, 150, 154, 156, 156, 157, 161, 162, 162, 164, 164, 166, 194, 196, 197, 200, 202, 202, 202, 206, 238, 240, 240, 246, 248, 256, 286, 287]}, "(ζ, ζ, 0)": {"ζ = 0": [0, 0, 0, 68, 68, 79, 92, 99, 99, 103, 103, 107, 112, 112, 118, 118, 119, 119, 136, 142, 142, 150, 154, 156, 156, 161, 161, 162, 162, 169, 169, 174, 190, 190, 195, 195, 205, 205, 210, 210, 237, 238, 238, 248, 249, 249, 286, 287], "ζ = 1/3*": [44, 44, 59, 59, 60, 64, 96, 96, 98, 100, 100, 106, 108, 112, 112, 127, 127, 129, 143, 143, 151, 151, 153, 153, 156, 156, 157, 163, 165, 165, 165, 165, 196, 197, 197, 197, 202, 202, 202, 205, 239, 239, 240, 247, 247, 257, 286, 286], "ζ = 1/2": [37, 41, 51, 63, 65, 80, 88, 92, 96, 99, 99, 101, 102, 114, 121, 122, 131, 132, 141, 144, 148, 150, 154, 156, 156, 157, 161, 162, 162, 164, 164, 166, 194, 196, 197, 200, 202, 202, 202, 206, 238, 240, 240, 246, 248, 256, 286, 287]}, "(0, 0, ζ)": {"ζ = 0": [0, 0, 0, 68, 68, 79, 92, 99, 99, 103, 103, 107, 112, 112, 118, 118, 119, 119, 136, 142, 142, 150, 154, 156, 156, 161, 161, 162, 162, 169, 169, 174, 190, 190, 195, 195, 205, 205, 210, 210, 237, 238, 238, 248, 249, 249, 286, 287], "ζ = 1/4*": [32, 32, 71, 75, 78, 78, 95, 95, 95, 102, 104, 104, 107, 114, 115, 115, 122, 122, 142, 142, 142, 151, 151, 152, 152, 156, 156, 162, 169, 170, 172, 180, 192, 192, 198, 198, 203, 203, 208, 208, 239, 239, 239, 247, 247, 248, 269, 270], "ζ = 1/2": [66, 66, 66, 66, 80, 82, 99, 102, 104, 104, 104, 104, 114, 114, 115, 115, 115, 115, 144, 144, 144, 144, 147, 147, 147, 147, 148, 148, 173, 173, 196, 196, 198, 198, 203, 203, 203, 203, 217, 222, 222, 229, 242, 242, 244, 244, 246, 248]}}, "density_of_states": {"bin_width_cm-1": 20, "percent_of_modes": [0, 1, 2, 7, 10, 11, 8, 18, 8, 10, 8, 3, 11, 2, 1]}, "mean_frequency_cm-1": 156, "mean_frequency_by_element_cm-1": {"Sc": 178, "Te": 119}, "debye_temperature_of_the_mean_frequency_K": 299, "widest_gap_cm-1": 0, "zero_point_energy_meV_per_atom": 29.0, "vibrational_free_energy_meV_per_atom": {"50 K": 28, "100 K": 25, "200 K": 5, "298 K": -26, "600 K": -165, "1000 K": -408}, "vibrational_entropy_J_per_K_mol_atoms": {"50 K": 3.5, "100 K": 11.9, "200 K": 25.6, "298 K": 34.8, "600 K": 51.8, "1000 K": 64.4}, "isochoric_heat_capacity_J_per_K_mol_atoms": {"50 K": 7.6, "100 K": 16.6, "200 K": 22.2, "298 K": 23.7, "600 K": 24.6, "1000 K": 24.8}, "isochoric_specific_heat_at_298_K_J_per_g_K": 0.312, "mean_on_site_force_constant_N_per_m": {"Sc": 92, "Te": 124}, "rms_displacement_along_one_axis_at_298_K_Å": {"Sc": 0.095, "Te": 0.085}, "rms_displacement_along_one_axis_at_0_K_Å": {"Sc": 0.049, "Te": 0.036}, "rms_displacement_by_axis_at_298_K_Å": {"Sc": {"c": 0.099, "perpendicular to c": 0.093}, "Te": {"c": 0.089, "perpendicular to c": 0.083}}}, "structure": {"cell": {"a": 8.519, "c": 5.79}, "sites": [["Sc", "4d", "1/3", "2/3", 0], ["Sc", "6g", 0.2578, 0, 0.25], ["Te", "6g", 0.6191, 0, 0.25]], "relaxed_in": "r²SCAN", "starting_structure": "a calculated one from the Alexandria database"}, "ground_state": {"method": "r²SCAN", "program": "dft", "energy_above_hull_meV_per_atom": 110, "magnetic_order": "antiferromagnetic"}, "notes_on_the_results": {"notes": ["The zone's boundary is listed only where a wave doubles the cell. The softest mode there has 68% of its kinetic energy on Te and 32% on Sc, and moves the atoms mostly along c.", "The spectrum has no gap wider than 6 cm⁻¹.", "The forces are those of its calculated antiferromagnetic order at 0 K.", "The remaining notes are on the crystal's structure and ground state.", "Only some starts reach its moments, and DFT often gives such a metal moments that the real one lacks, so this one's may not be real."]}, "run_times": {"this_property": ["r²SCAN single point, 16 runs (32 atoms, 144 k-points, spin-polarised): 3.0 to 16 min each on 16 vCPUs (Intel Xeon), summing to 2.9 h.", "r²SCAN single point, 28 runs (64 atoms, 72 k-points, spin-polarised): 8.0 to 50 min each on 32 vCPUs, summing to 7.5 h.", "phonopy, phonon spectrum and thermal properties from given force constants (16 atoms): 2 s on 4 vCPUs (AMD EPYC).", "phonopy, phonon density of states from given force constants (16 atoms): 2 s on 4 vCPUs (AMD EPYC).", "phonopy, phonon dispersion from given force constants (16 atoms): 1 s on 4 vCPUs (AMD EPYC).", "Together these used 285 vCPU-hours."]}}